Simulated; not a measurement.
{"formula": "CaScZnGa", "space_group": "F-43m", "property": "relaxed structure and formation energy", "method": {"name": "r²SCAN", "program": "our DFT code", "known_error": "On alloys and other crystals with few anions or none in our tests, it missed measured formation enthalpies by 0.05 eV per atom and volumes by 1.5% on average. Its competing phases and elements may have used any of our builds. Put on one zero, their energies agreed within 0.13 meV per atom in nine of ten, but about one magnetic run in fifty ended in another state."}, "notes": ["A learned potential took the relaxation's first steps, and DFT finished it. No distortion of lower symmetry was looked for, except any that an order of spins or orbitals brings, so the crystal may be unstable against one.", "The hull is built from a list of measured and predicted phases of these elements, in the same method. Most of those were relaxed by a learned potential and then loosely by DFT, which in a few left the potential's cell as it was.", "In our tests the cohesive energies of 22 transition metals missed by 0.4 eV per atom on average, and a compound carries its elements' errors in proportion.", "The states at the Fermi level are averaged over about 0.1 eV.", "Our list of phases has no other structure of this formula, so none was compared."], "values": {"formation_energy_eV_per_atom": -0.402, "energy_above_hull_meV_per_atom": 85, "cohesive_energy_eV_per_atom": 3.01, "band_gap_eV": 0.0, "states_at_fermi_level_per_eV_per_atom": 0.46, "unenhanced_sommerfeld_coefficient_mJ_per_K2_per_mol_of_atoms": 1.09, "density_g_per_cm3": 4.34, "volume_Å3_per_atom": 21.04, "magnetic_order": "none", "dimensions_of_bonding": 3, "is_polar": false, "nearest_neighbours_Å": {"Ca–Zn": 3.01, "Sc–Ga": 3.01}, "neighbours": {"Ca": "4 Zn at 3.01 Å, 4 Ga at 3.01 Å and 6 Sc at 3.48 Å", "Sc": "4 Ga at 3.01 Å, 4 Zn at 3.01 Å and 6 Ca at 3.48 Å", "Zn": "4 Ca at 3.01 Å and 4 Sc at 3.01 Å", "Ga": "4 Sc at 3.01 Å and 4 Ca at 3.01 Å"}, "shortest_distances_of_other_pairs_Å": {"Zn–Ga": 3.48}, "lowest_mixture_of_other_formulas": [{"formula": "ScZnGa", "space_group": "P6_3mc", "share_of_atoms": 0.348, "formation_energy_eV_per_atom": -0.617, "structure_is_from": "our own calculations"}, {"formula": "Ca28Ga11", "space_group": "Imm2", "share_of_atoms": 0.317, "formation_energy_eV_per_atom": -0.362, "structure_is_from": "the Materials Project"}, {"formula": "Sc3Zn2Ga", "space_group": "P-3m1", "share_of_atoms": 0.268, "formation_energy_eV_per_atom": -0.509, "structure_is_from": "Alexandria"}, {"formula": "CaZn2", "space_group": "Imma", "share_of_atoms": 0.067, "formation_energy_eV_per_atom": -0.318, "structure_is_from": "the Materials Project"}], "energy_above_that_mixture_meV_per_atom": 85}, "structure": {"cell": {"a": 6.957}, "sites": [["Ca", "4a", 0, 0, 0], ["Sc", "4b", 0.5, 0.5, 0.5], ["Zn", "4c", 0.25, 0.25, 0.25], ["Ga", "4d", 0.75, 0.75, 0.75]], "relaxed_in": "r²SCAN", "before_relaxation": {"source": "a calculated one from the Alexandria database", "space_group": "F-43m", "cell": {"a": 6.994}, "sites": [["Ca", "4a", 0, 0, 0], ["Sc", "4b", 0.5, 0.5, 0.5], ["Zn", "4c", 0.25, 0.25, 0.25], ["Ga", "4d", 0.75, 0.75, 0.75]]}}, "repeats": [{"of": "relaxation and ground state", "report": ["VASP relaxed CaScZnGa again in r²SCAN, from our DFT code's structure but with its own starting spins, with VASP's own PAW files and energies of the elements. Our DFT code's values are in brackets.", "It has space group F-43m, with a = 6.953 Å (6.957 Å).", "Formation energy: −0.407 eV per atom (−0.402).", "Volume: 21.01 Å³ per atom (21.04).", "Gap: 0.00 eV (0.00)."], "run_times": {"this_calculation": ["The learned potential PET-OMat, finite-difference Hessian to precondition DFT's relaxation, 2 runs (4 atoms): 9 to 13 s each on 4 vCPUs (Intel Xeon)."]}}], "notes_on_the_results": {"notes": ["The formation energy is relative to fcc Ca, hcp Sc (ferromagnetic in r²SCAN, unlike the real metal; the moments lower that metal by about 40 meV per Sc atom), hcp Zn and α-Ga.", "No lower state came from starting with parallel or opposed spins."]}, "run_times": {"relaxation_and_ground_state": ["The learned potential PET-MAD, first guess at the structure, which DFT may not use (4 atoms): 9 s on 4 vCPUs (Intel Xeon).", "Our DFT code, r²SCAN single point, 9 runs: from 5 s (4 atoms, 5×5×5 k-mesh, spin-polarised) to 15 s (8 atoms, 256 k-points, spin-polarised, light settings) on 4 vCPUs (AMD EPYC), summing to 72 s.", "Our DFT code, r²SCAN relaxation, 2 runs (4 atoms, 4 steps): 11 s (432 k-points) and 15 s (14×14×14 k-mesh) on 4 vCPUs (AMD EPYC).", "Our DFT code, r²SCAN single point with band energies (4 atoms, 8×8×8 k-mesh, bands at 108 k-points): 10 s on 4 vCPUs (AMD EPYC).", "Together these used 7.8 vCPU-minutes."]}}